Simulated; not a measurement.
{"formula": "CaNi3Al2", "space_group": "P6/mmm", "property": "plasma frequency and Fermi velocity", "method": {"name": "r²SCAN", "program": "The DFT code and BoltzTraP2 26.3.1", "known_error": "In our tests on 28 metals, its plasma frequencies missed the measured ones by 13% in the median and were mostly too high, most of all in the magnets Fe and FeSn, at 1.7 and 2.6 times the measured."}, "notes": ["BoltzTraP2 interpolated the bands from 210 irreducible k-points. The sums over the Fermi surface are at 300 K, without spin–orbit coupling. The plasma frequency is Drude's, unscreened. All electrons are taken to have one mean free path λ, which isn't calculated. Correlations that make electrons heavier are left out."], "values": {"plasma_frequency_eV": 4.99, "rms_fermi_velocity_1e5_m_per_s": 7.0, "resistivity_times_mean_free_path_1e-16_ohm_m2": 14.8, "lowest_plasma_frequency_eV": 2.71, "highest_plasma_frequency_eV": 7.74, "resistivity_times_mean_free_path_along_best_axis_1e-16_ohm_m2": 6.66, "resistivity_times_mean_free_path_along_worst_axis_1e-16_ohm_m2": 38.4}, "structure": {"cell": {"a": 5.243, "c": 3.751}, "sites": [["Ca", "1a", 0, 0, 0], ["Ni", "3g", 0.5, 0, 0.5], ["Al", "2c", "1/3", "2/3", 0]], "relaxed_in": "r²SCAN", "starting_structure": "a calculated one from the Alexandria database"}, "ground_state": {"method": "r²SCAN", "program": "dft", "energy_above_hull_meV_per_atom": 22, "magnetic_order": "none"}, "notes_on_the_results": {"notes": ["The plasma frequency is 2.71 eV in the ab plane and 7.74 along c, with a root mean square of 4.99. On their own k-mesh, these sums have 0.29 states per eV and atom at the Fermi level.", "The resistivity times λ is 38.4 × 10⁻¹⁶ Ω m² in the ab plane and 6.66 along c, with a harmonic mean of 14.8."]}, "run_times": {"this_property": ["r²SCAN single point with band energies, 3 runs (6 atoms, 704 k-points): from 11 s (bands at 84 k-points) to 19 s (bands at 320 k-points) on 4 vCPUs (AMD EPYC), summing to 43 s.", "BoltzTraP2, band interpolation and Boltzmann transport, 2 runs (6 atoms, 6 bands): 10 s (210 irreducible k-points) and 13 s (84 irreducible k-points) on 4 vCPUs (AMD EPYC).", "Together these used 4.4 vCPU-minutes."]}}